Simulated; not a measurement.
{"property": "hyperfine couplings of a paramagnetic defect, as ESR and ENDOR would see them", "host": "zircon, ZrSiO₄", "formula": "ZrSiO4", "defect": "Al on a site of Si next to an interstitial H", "symbol": "Al_Si–H_i", "charge": 1, "spin_S": "1/2", "method": "Every coupling is calculated by DFT, and not measured, in the plane-wave PAW program VASP 6.6.1 (a patched build), with the tensors as in Szász, Hornos, Marsman and Gali (Phys. Rev. B 88, 075202). Each is under its method's name: the screened hybrid HSE06; DD-PBE0, an unscreened hybrid with a share of 1/ε∞ = 0.257 of exact exchange (with ε∞ from r²SCAN in our DFT code); the meta-GGA r²SCAN; or the GGA PBEsol. With less exact exchange a trapped carrier tends to spread further. The cell has 180 sites, on r²SCAN's lattice from our DFT code, with the Γ point alone, a cutoff of 400 eV and the PAW files Al_GW, H, O, Si_GW and Zr_sv_GW. The starting structure and the spin came from an earlier search over sites, shapes and spins, in r²SCAN and HSE06 in our DFT code. HSE06 relaxed it at that spin, aiming at forces under 0.05 eV/Å. Each method was then made self-consistent at that one structure and spin, from HSE06's orbitals. The contact term includes VASP's perturbative term for the core's polarisation at O, which VASP finds with a GGA's potential in every method. It leaves out the frozen core's polarisation at Al, Si and Zr. The calculation is scalar-relativistic, with no spin–orbit coupling, and so has no g shift and no orbital term. It has no vibrations either. Nuclear spins, moments and abundances are from EasySpin's table, after Stone (IAEA INDC(NDS)-0658 and 0650).", "lab_check": "For nuclei other than transition-metal guests' own, the method passed its check against 73 measured couplings of 45 centres: HSE06's median error in a coupling's size was 7%, with 65 within 30%. DD-PBE0's was 7%, r²SCAN's 10% and PBEsol's 19%. HSE06's median error in 16 measured quadrupole couplings' sizes was 8%, and 58 of 71 centres had the point group of their source's model. Signs weren't checked, and many of the measured values were read from abstracts or from others' tables. Another 8 measured centres have no finished calculation.", "known_error": "In tests in HSE06 on a few centres, the largest coupling of the atom with the most spin changed by up to 7% in a cell twice as large (5 centres, in SiC, AlN, Si₃N₄ and HfO₂), by up to 3% with a higher cutoff and finer grids (9 centres), and by under 1% when relaxed further (10). In the first two of those tests, weaker couplings changed by up to 11% and 6%. All of those were at the Γ point. For five more centres in smaller cells of InGaZnO₄, In₂O₃ and ZnO, three of them at a mean-value point, the higher cutoff and finer grids changed none by over 4%. In narrower gaps the spin reaches further, and the errors are larger: for Se⁺ in Si, in PBEsol, 512 sites on a mesh changed the nearest Si's coupling by about 20%, and a weaker one by over a factor of two. Each PAW file was tested on a few small radicals or free ions, against all-electron X2C in PySCF in the same functional, with the coupling's operator by our own code. Each isotope below has VASP's error in a for the worst test with s-like spin, and for the worst with pure p or d spin, whose a comes from polarisation alone, where there was such a test. Those errors are percentages of the all-electron HSE06 value, and a positive one lies on the side away from zero. With p or d spin, much of r²SCAN's and PBEsol's difference from HSE06 in a is this error in the core's treatment, so b and the atoms' spins compare the functionals more fairly. The field gradients weren't tested in that way. Quadrupole couplings of B, Zn, Ga, Ge and In may be somewhat off. Searching 61 defects again, with three times the random moves, found a lower state at 7 of their 183 stable charges (4%).", "definitions": "Couplings are for H = S·A·I, with the state's whole spin S, and include the sign of the isotope's magnetic moment. The isotropic part a is the contact term. The axial part b is half of the dipolar principal value of largest size, so an axial tensor has a + 2b along its axis and a − b across it. At g = 2, 28.0 MHz splits a line by 1 mT. Vzz is the electric field gradient's principal value of largest size, and η is |Vxx − Vyy|/|Vzz|. In the methods other than HSE06, b and Vzz are from the principal values whose axes lie nearest to HSE06's. An atom's spin is the net spin, in electrons, of all the space that is nearer to it than to any other atom, so a vacancy's is shared among its neighbours. The parts by angular momentum are those within its PAW sphere, which misses much of a diffuse orbital and can take in some of a neighbour's. Places are in Å from the defect's middle. They and the axes are in the Cartesian frame of the primitive cell below. A small v is a vacancy.", "notes": ["The quadrupole coupling of Al may be somewhat too small, through its PAW file.", "A small a of Zr is rough, and wasn't used in finding the point group. The couplings were calculated with VASP's fine grid doubled. "], "structure_in_HSE06": {"in_words": "One H lies between the sites, with 1 O at 0.98 Å. One Al lies on a 4-fold site of Si, with 4 O at 1.68 to 1.81 Å. Those two atoms are 2.25 Å apart.", "atoms_as_element_x_y_z_spin": ["H 0.71 -0.73 -0.47 0.00", "Al -0.71 0.73 0.47 0.00", "O -0.26 -0.67 -0.54 0.01", "O -1.84 0.58 1.71 0.01", "O -0.60 1.88 -0.76 0.01", "O 0.69 0.71 1.61 0.84", "O 2.61 -0.60 0.06 0.02", "O 1.55 0.63 -2.10 0.00", "O 1.53 -2.72 -1.43 0.00", "O 0.68 -2.76 0.89 0.00", "Si 2.76 0.63 -1.01 0.00", "Zr -0.57 -2.83 -1.04 0.00", "Zr -0.54 0.67 -2.59 0.00", "O -0.56 -1.49 -2.91 0.00"]}, "spin_on_all_atoms_by_element": {"HSE06": {"Al": 0.0, "H": 0.0, "O": 1.03, "Si": 0.0, "Zr": -0.02}, "DD-PBE0": {"Al": 0.0, "H": 0.0, "O": 1.03, "Si": 0.0, "Zr": -0.02}, "r²SCAN": {"Al": -0.01, "H": 0.0, "O": 1.04, "Si": -0.01, "Zr": -0.03}, "PBEsol": {"Al": 0.0, "H": 0.0, "O": 1.04, "Si": -0.01, "Zr": -0.03}}, "isotopes": {"²⁷Al": {"I": "5/2", "γ/2π_MHz/T": 11.103, "Q_barn": 0.1466, "natural_abundance_percent": 100.0, "tests_on_radicals": {"with s-like spin": {"all_electron_a_in_HSE06_MHz": 640, "VASP's_error_percent": {"HSE06": -1, "r²SCAN": -5, "PBEsol": 0}}, "with pure p spin": {"all_electron_a_in_HSE06_MHz": -118, "VASP's_error_percent": {"HSE06": 4, "r²SCAN": 11, "PBEsol": -4}}, "VASP's_error_in_b_in_HSE06_percent": 0}}, "¹H": {"I": "1/2", "γ/2π_MHz/T": 42.577, "natural_abundance_percent": 99.9885, "tests_on_radicals": {"with s-like spin": {"all_electron_a_in_HSE06_MHz": 1440, "VASP's_error_percent": {"HSE06": 0, "r²SCAN": 1, "PBEsol": 0}}}}, "¹⁷O": {"I": "5/2", "γ/2π_MHz/T": -5.774, "Q_barn": -0.0256, "natural_abundance_percent": 0.038, "tests_on_radicals": {"with s-like spin": {"all_electron_a_in_HSE06_MHz": -275, "VASP's_error_percent": {"HSE06": 3, "r²SCAN": 15, "PBEsol": 6}}, "with pure p spin": {"all_electron_a_in_HSE06_MHz": -58.8, "VASP's_error_percent": {"HSE06": 5, "r²SCAN": 69, "PBEsol": 19}}, "VASP's_error_in_b_in_HSE06_percent": 2}}, "⁹¹Zr": {"I": "5/2", "γ/2π_MHz/T": -3.975, "Q_barn": -0.176, "natural_abundance_percent": 11.22, "tests_on_radicals": {"with pure d spin": {"all_electron_a_in_HSE06_MHz": 241, "VASP's_error_percent": {"HSE06": 16, "r²SCAN": 58}}, "with s-like spin": {"all_electron_a_in_HSE06_MHz": -255, "VASP's_error_percent": {"HSE06": -12, "r²SCAN": -9, "PBEsol": -10}}, "VASP's_error_in_b_in_HSE06_percent": 0}}, "²⁹Si": {"I": "1/2", "γ/2π_MHz/T": -8.465, "natural_abundance_percent": 4.6832, "tests_on_radicals": {"with s-like spin": {"all_electron_a_in_HSE06_MHz": -416, "VASP's_error_percent": {"HSE06": 1, "r²SCAN": -5, "PBEsol": 2}}, "with pure p spin": {"all_electron_a_in_HSE06_MHz": -145, "VASP's_error_percent": {"HSE06": 3, "r²SCAN": -15, "PBEsol": 8}}, "VASP's_error_in_b_in_HSE06_percent": -1}}}, "about_the_shells": "No symmetry was imposed on the runs. The approximate point group has those of the crystal's operations that keep the nearby atoms within 0.07 Å (0.2 Å in a flexible network, if its bonds match), and the main spins and their couplings within 15%, in HSE06 or on a mesh if one was run. Spins and tensors are averaged over it, since the supercell and its k-point often have less symmetry than the defect. Where they split like nuclei by more than that, the group found is too low. A shell is the nuclei of one element that lie about as far from the defect's middle and whose principal values match within about 5% of the largest, by symmetry or by chance. Its values are their mean, and its place, neighbours and axis are those of one of them. Only the defect's own atoms, those with the most spin and the most strongly coupled are given, and none that lies nearly as close to the defect's image in the next cell. The values are for one frozen structure, whose spin can be gathered on fewer atoms than ESR finds. A real centre that hops or tunnels between like distortions shows their average, and one on another of the host's sites may differ.", "approximate_point_group": "C1", "shells": [{"nucleus": "²⁷Al", "count": 1, "role": "the defect's own", "place_Å": "-0.71 0.73 0.47", "from_the_nearest_atom_with_the_most_spin_Å": 1.81, "neighbours": "4 O at 1.68 to 1.81 Å", "spin_on_each_atom": {"HSE06": -0.003, "DD-PBE0": -0.003, "r²SCAN": -0.005, "PBEsol": -0.002}, "spin_in_its_sphere_in_HSE06": {"s": -0.002, "p": -0.005, "d": 0.001}, "isotropic_a_MHz": {"HSE06": -21.1, "DD-PBE0": -21.1, "r²SCAN": -20.5, "PBEsol": -15.0}, "axial_b_MHz": {"HSE06": 1.48, "DD-PBE0": 1.48, "r²SCAN": 1.18, "PBEsol": 0.88}, "principal_values_in_HSE06_MHz": [-22.9, -22.2, -18.1], "axis_of_b_in_HSE06": "0.71 -0.09 0.70", "quadrupole_coupling_eQVzz/h_MHz": {"HSE06": -18.9, "DD-PBE0": -19.0, "r²SCAN": -17.6, "PBEsol": -17.0}, "η_in_HSE06": 0.6}, {"nucleus": "¹H", "count": 1, "role": "the defect's own", "place_Å": "0.71 -0.73 -0.47", "from_the_nearest_atom_with_the_most_spin_Å": 2.53, "neighbours": "1 O at 0.98 Å and 1 Zr at 2.53 Å", "spin_on_each_atom": {"HSE06": 0.0, "DD-PBE0": 0.0, "r²SCAN": 0.0, "PBEsol": 0.001}, "isotropic_a_MHz": {"HSE06": 0.46, "DD-PBE0": 0.46, "r²SCAN": 0.69, "PBEsol": 0.87}, "axial_b_MHz": {"HSE06": 3.78, "DD-PBE0": 3.83, "r²SCAN": 2.97, "PBEsol": 2.0}, "principal_values_in_HSE06_MHz": [8.02, -4.87, -1.77], "axis_of_b_in_HSE06": "-0.04 0.51 0.86"}, {"nucleus": "¹⁷O", "count": 1, "role": "the one with the most spin in HSE06", "place_Å": "0.69 0.71 1.61", "neighbours": "1 Al at 1.81 Å and 2 Zr at 2.23 to 2.34 Å", "spin_on_each_atom": {"HSE06": 0.841, "DD-PBE0": 0.849, "r²SCAN": 0.689, "PBEsol": 0.472}, "spin_in_its_sphere_in_HSE06": {"s": 0.012, "p": 0.671}, "isotropic_a_MHz": {"HSE06": -48.4, "DD-PBE0": -49.0, "r²SCAN": -83.1, "PBEsol": -17.7}, "core's_part_of_a_in_HSE06_MHz": 106, "axial_b_MHz": {"HSE06": -125, "DD-PBE0": -126, "r²SCAN": -104, "PBEsol": -68.7}, "principal_values_in_HSE06_MHz": [-299, 77.8, 75.8], "axis_of_b_in_HSE06": "-0.02 0.99 0.14", "quadrupole_coupling_eQVzz/h_MHz": {"HSE06": -14.5, "DD-PBE0": -14.7, "r²SCAN": -11.4, "PBEsol": -6.57}, "η_in_HSE06": 0.17}, {"nucleus": "¹⁷O", "count": 1, "place_Å": "-0.50 2.65 3.02", "from_the_nearest_atom_with_the_most_spin_Å": 2.68, "neighbours": "1 Si at 1.63 Å and 2 Zr at 2.13 to 2.34 Å", "spin_on_each_atom": {"HSE06": 0.058, "DD-PBE0": 0.056, "r²SCAN": 0.078, "PBEsol": 0.076}, "spin_in_its_sphere_in_HSE06": {"s": 0.002, "p": 0.053}, "isotropic_a_MHz": {"HSE06": -10.0, "DD-PBE0": -9.99, "r²SCAN": -12.7, "PBEsol": -5.38}, "core's_part_of_a_in_HSE06_MHz": 8.61, "axial_b_MHz": {"HSE06": -10.5, "DD-PBE0": -10.2, "r²SCAN": -13.4, "PBEsol": -12.1}, "principal_values_in_HSE06_MHz": [-31.1, 0.61, 0.4], "axis_of_b_in_HSE06": "0.61 -0.59 -0.53", "quadrupole_coupling_eQVzz/h_MHz": {"HSE06": 3.1, "DD-PBE0": 3.08, "r²SCAN": 2.81, "PBEsol": 2.42}, "η_in_HSE06": 0.63}, {"nucleus": "¹⁷O", "count": 1, "place_Å": "-0.49 -1.47 3.02", "from_the_nearest_atom_with_the_most_spin_Å": 2.85, "neighbours": "1 Si at 1.63 Å and 2 Zr at 2.12 to 2.33 Å", "spin_on_each_atom": {"HSE06": 0.022, "DD-PBE0": 0.021, "r²SCAN": 0.032, "PBEsol": 0.035}, "spin_in_its_sphere_in_HSE06": {"s": 0.001, "p": 0.021}, "isotropic_a_MHz": {"HSE06": -3.98, "DD-PBE0": -3.96, "r²SCAN": -5.03, "PBEsol": -2.21}, "core's_part_of_a_in_HSE06_MHz": 3.34, "axial_b_MHz": {"HSE06": -4.3, "DD-PBE0": -4.17, "r²SCAN": -5.78, "PBEsol": -5.63}, "principal_values_in_HSE06_MHz": [-12.6, 0.38, 0.26], "axis_of_b_in_HSE06": "0.59 0.64 -0.49", "quadrupole_coupling_eQVzz/h_MHz": {"HSE06": 2.85, "DD-PBE0": 2.84, "r²SCAN": 2.55, "PBEsol": 2.3}, "η_in_HSE06": 0.96}, {"nucleus": "¹⁷O", "count": 1, "place_Å": "2.61 -0.60 0.06", "from_the_nearest_atom_with_the_most_spin_Å": 2.79, "neighbours": "1 Si at 1.64 Å and 2 Zr at 2.19 to 2.32 Å", "spin_on_each_atom": {"HSE06": 0.022, "DD-PBE0": 0.021, "r²SCAN": 0.033, "PBEsol": 0.032}, "spin_in_its_sphere_in_HSE06": {"s": 0.001, "p": 0.02}, "isotropic_a_MHz": {"HSE06": -4.09, "DD-PBE0": -4.04, "r²SCAN": -5.71, "PBEsol": -2.71}, "core's_part_of_a_in_HSE06_MHz": 3.25, "axial_b_MHz": {"HSE06": -4.2, "DD-PBE0": -4.06, "r²SCAN": -5.84, "PBEsol": -5.36}, "principal_values_in_HSE06_MHz": [-12.5, 0.17, 0.04], "axis_of_b_in_HSE06": "0.76 -0.38 -0.53", "quadrupole_coupling_eQVzz/h_MHz": {"HSE06": -2.33, "DD-PBE0": -2.33, "r²SCAN": -2.12, "PBEsol": -2.08}, "η_in_HSE06": 0.32}, {"nucleus": "⁹¹Zr", "count": 1, "place_Å": "2.87 0.61 2.03", "from_the_nearest_atom_with_the_most_spin_Å": 2.23, "neighbours": "8 O at 2.06 to 2.32 Å", "spin_on_each_atom": {"HSE06": -0.01, "DD-PBE0": -0.01, "r²SCAN": -0.012, "PBEsol": -0.009}, "spin_in_its_sphere_in_HSE06": {"s": -0.002, "p": -0.001, "d": -0.008}, "isotropic_a_MHz": {"HSE06": 8.09, "DD-PBE0": 8.22, "r²SCAN": 6.94, "PBEsol": 5.26}, "axial_b_MHz": {"HSE06": 0.54, "DD-PBE0": 0.56, "r²SCAN": 0.47, "PBEsol": 0.28}, "principal_values_in_HSE06_MHz": [9.18, 7.75, 7.35], "axis_of_b_in_HSE06": "0.96 -0.13 0.25", "quadrupole_coupling_eQVzz/h_MHz": {"HSE06": -18.4, "DD-PBE0": -18.4, "r²SCAN": -20.6, "PBEsol": -22.5}, "η_in_HSE06": 0.64}, {"nucleus": "²⁹Si", "count": 1, "place_Å": "-0.53 3.90 1.97", "from_the_nearest_atom_with_the_most_spin_Å": 3.44, "neighbours": "4 O at 1.62 to 1.63 Å", "spin_on_each_atom": {"HSE06": -0.001, "DD-PBE0": -0.001, "r²SCAN": -0.001, "PBEsol": -0.001}, "spin_in_its_sphere_in_HSE06": {"p": -0.001}, "isotropic_a_MHz": {"HSE06": 2.3, "DD-PBE0": 2.21, "r²SCAN": 3.38, "PBEsol": 3.24}, "axial_b_MHz": {"HSE06": -0.36, "DD-PBE0": -0.36, "r²SCAN": -0.3, "PBEsol": -0.2}, "principal_values_in_HSE06_MHz": [2.73, 2.59, 1.59], "axis_of_b_in_HSE06": "-0.37 0.93 0.02"}], "agreement_between_methods": {"about": "Each is against HSE06. The overlap is 1 − Σ|s − s′|/Σ(|s| + |s′|) over all atoms, and is 1 where their spins are the same. The counts and the mean are over the shells above that have a principal value of 5 MHz or more in HSE06, and the mean is of the changes' sizes, in the principal value whose axis lies nearest to that of HSE06's largest. DD-PBE0 has nearly HSE06's share of exact exchange in this host, so their agreement is little test.", "DD-PBE0": {"overlap_of_the_atoms'_spins": 0.99, "shells_with_the_same_sign_of_a": "7 of 7", "same_strongest_shell": true, "mean_change_in_the_largest_principal_value_percent": 2}, "r²SCAN": {"overlap_of_the_atoms'_spins": 0.84, "shells_with_the_same_sign_of_a": "7 of 7", "same_strongest_shell": true, "mean_change_in_the_largest_principal_value_percent": 19}, "PBEsol": {"overlap_of_the_atoms'_spins": 0.63, "shells_with_the_same_sign_of_a": "7 of 7", "same_strongest_shell": true, "mean_change_in_the_largest_principal_value_percent": 25}}, "host_crystal": {"space_group": "I4_1/amd", "primitive_cell_Å": ["3.3114 3.3114 2.9940", "-3.3114 -3.3114 2.9940", "3.3114 -3.3114 -2.9940"], "supercell_matrix": [[-3, -2, -2], [2, 0, -1], [0, -1, 2]], "nearest_image_Å": 13.8}, "run_times": ["a rough start in PBEsol or PBEsol+U, an HSE06 relaxation, and the couplings in HSE06 and then in the three other methods, in VASP (181 atoms): 23,801 s on 16 vCPUs (AMD EPYC)."]}